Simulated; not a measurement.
{"formula": "LaY2P3", "space_group": "P-3m1", "property": "plasma frequency and Fermi velocity", "method": {"name": "r²SCAN", "program": "The DFT code and BoltzTraP2 26.3.1", "known_error": "In our tests on 28 metals, its plasma frequencies missed the measured ones by 13% in the median and were mostly too high, most of all in the magnets Fe and FeSn, at 1.7 and 2.6 times the measured."}, "notes": ["BoltzTraP2 interpolated the bands from 1103 irreducible k-points. The sums over the Fermi surface are at 300 K, without spin–orbit coupling. The plasma frequency is Drude's, unscreened. All electrons are taken to have one mean free path λ, which isn't calculated. Correlations that make electrons heavier are left out."], "caution": "Some of these results are doubtful; see the notes after them.", "structure": {"cell": {"a": 4.109, "c": 10.074}, "sites": [["La", "1a", 0, 0, 0], ["Y", "2d", "1/3", "2/3", 0.34], ["P", "1b", 0, 0, 0.5], ["P", "2d", "1/3", "2/3", 0.8207]], "relaxed_in": "r²SCAN", "starting_structure": "a calculated one from the Open Quantum Materials Database"}, "values": {"plasma_frequency_eV": 1.15, "rms_fermi_velocity_1e5_m_per_s": 4.48, "resistivity_times_mean_free_path_1e-16_ohm_m2": 173}, "ground_state": {"method": "r²SCAN", "program": "dft", "energy_above_hull_meV_per_atom": 16, "magnetic_order": "none"}, "notes_on_the_results": {"notes": ["On their own k-mesh, these sums have 0.062 states per eV and atom at the Fermi level.", "The resistivity times λ is 172 × 10⁻¹⁶ Ω m² in the ab plane and 175 along c, with a harmonic mean of 173.", "In this method it has few carriers, whose number rests on a slight overlap of the bands, so these figures are only rough."]}, "run_times": {"this_property": ["r²SCAN single point with band energies, 2 runs (6 atoms, 400 k-points): 15 s (bands at 68 k-points) and 17 s (bands at 168 k-points) on 4 vCPUs (Intel Xeon).", "r²SCAN single point with band energies, 5 runs (6 atoms, 400 k-points): from 6 s (bands at 320 k-points) to 12 s (bands at 1,103 k-points) on 16 vCPUs (Intel Xeon), summing to 42 s.", "BoltzTraP2, band interpolation and Boltzmann transport, 4 runs (6 atoms, 4 bands): from 3 s (68 irreducible k-points) to 8 s (1,103 irreducible k-points) on 4 vCPUs (AMD EPYC), summing to 19 s.", "Together these used 15 vCPU-minutes."]}}